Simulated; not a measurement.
{"formula": "MoS2", "space_group": "P6_3/mmc", "property": "surface energy and band edges", "of": {"face": "(0 0 0 1)", "termination": "S, with Mo at 1.56 Å beneath it as cut"}, "method": {"name": "r²SCAN+rVV10 on a slab, with HSE06 for the band edges that are marked so", "program": "dft", "known_error": "In our tests on ten faces, ionisation energies were on average 0.4 eV off in HSE06 and 0.8 in r²SCAN, and up to 1.1 and 1.7 too low (MgO), and seven faces' affinities 0.3 and 0.4 eV off on average, and up to 0.9 and 1.2; the surface energy is untested."}, "notes": ["Layers, chains or molecules can stay where the learned potential left them, with forces under the limit, so the outer atoms' moves are unsure.", "The cut breaks no bond between nearest neighbours.", "The slab is bare and stoichiometric. A learned potential (PET-OMat) chose its cut and starting positions, from which r²SCAN+rVV10 relaxed it, with its middle held. A reconstruction may have been missed."], "caution": "The crystal's structure or ground state is in some doubt; see the notes after the results.", "structure": {"cell": {"a": 3.173, "c": 12.435}, "sites": [["Mo", "2c", "1/3", "2/3", 0.25], ["S", "4f", "1/3", "2/3", 0.6249]], "relaxed_in": "r²SCAN+rVV10", "starting_structure": "a measured one from the Crystallography Open Database", "slab": {"atoms": 12, "thickness_A": 24.9, "surface_cell": {"a": 3.17, "b": 3.17, "gamma": 120.0}}}, "values": {"surface_energy_J_per_m2": 0.19, "cleavage_energy_meV_per_A2": 24.0, "ionisation_energy_eV": 5.48, "electron_affinity_eV": 4.47, "ionisation_energy_hse06_eV": 5.7, "electron_affinity_hse06_eV": 4.23, "gap_at_face_eV": 1.01, "tensile_surface_stress_averaged_over_directions_N_per_m": 0.0, "outer_atoms_move_out_from_slab_middle_A": {"S": 0.0}}, "measured": ["Measured on MoS2 (P63/mmc): electron affinity 4 eV.", "Measured on MoS2 (2H monolayer, P63/mmc): ionisation energy 6.02 eV (monolayer, UPS)."], "ground_state": {"method": "r²SCAN+rVV10", "program": "dft", "energy_above_hull_meV_per_atom": 0, "magnetic_order": "none"}, "notes_on_the_results": {"notes": ["The remaining notes are on the crystal's structure and ground state.", "At its size, the gap in r²SCAN+rVV10 is typically 20 to 40% too narrow, by our tests, and can be under half the real one."]}, "run_times": {"this_property": ["The learned potential PET-OMat, screening and relaxations of candidate slabs (at most 128 atoms, 14 faces): 3.5 min on 16 vCPUs (AMD EPYC).", "r²SCAN+rVV10 relaxation in a fixed cell, 2 runs (36 k-points, cell with vacuum, 2 steps): 15 s (6 atoms) and 30 s (12 atoms) on 4 vCPUs.", "r²SCAN+rVV10 single point, 4 runs: from 2 s (6 atoms, 98 k-points) to 16 s (6 atoms, 49 k-points, cell with vacuum) on 4 vCPUs, summing to 36 s.", "r²SCAN+rVV10 single point with band energies, 3 runs: from 6 s (6 atoms, 243 k-points, bands at 1 k-point) to 37 s (12 atoms, 49 k-points, bands at 19 k-points, cell with vacuum) on 4 vCPUs, summing to 49 s.", "HSE06 single point with band energies (6 atoms, 243 k-points, bands at 2 k-points): 18 s on 16 vCPUs (Intel Xeon).", "HSE06 single point (6 atoms, 16 k-points, cell with vacuum): 8 s on 16 vCPUs (AMD EPYC).", "Together these used 71 vCPU-minutes."]}}